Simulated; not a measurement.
{"formula": "LaZnGeBr", "space_group": "R-3m", "property": "orbital make-up of the electronic states", "method": {"name": "r²SCAN+rVV10, with Löwdin's projections of the states", "program": "our DFT code", "known_error": "In our tests on 61 crystals, our DFT code and VASP agreed within 0.05 eV on a centre and 1 point on a share nine times in ten, but another choice of orbitals often changes a share by 10 to 60% of itself, and typically moves a centre by 0.1 eV, or by 0.3 for an early metal's d and 0.7 for a metal's p."}, "notes": ["Our DFT code projects the states on free atoms' orbitals, made orthogonal by Löwdin's method, and our own script averages over energy, so counts and shares are approximate.", "A shell's centre is the mean energy of the middle 80% of its filled states, over all its element's atoms, and its marks are the means around their 10% and 90% points. Its count includes its share of the bonds, so a formally empty shell has one too.", "In our tests against measurement (in arXiv:1505.05245 and arXiv:2007.11150), r²SCAN put the d states of Zn and Cd 1.6 to 3.2 eV too high.", "Energies are from the valence-band top, and states are counted down to −12 eV, or −17 for La 5d, Zn 3d, Ge 4s, Ge 4p and Br 4p. A shell may have gaps between its marks, so its centre is a mean and needn't be a level. Weight in a distant band can pull a mark far out, and the centre too.", "The shares of the highest filled and the lowest empty state are means over any states that are degenerate with them. Those within 0.3 eV can differ, since a flatter band nearby can outweigh that state.", "The rest of the states lies in shells that aren't named, such as most elements' outer s, or in no orbital, as between the atoms. Most metals' empty p shells aren't projected on, so their neighbours' counts and shares take in part of that weight.", "The d shell of La is wide enough to take in part of the neighbours' states, so its weight in the filled states can be too high.", "The f shell of La is empty in the free atom, so its count is mixed in from other states, and its weight in the filled states depends much on the projection.", "These states are calculated without spin–orbit coupling, which would split Br 4p."], "caution": "The crystal's structure or ground state is in some doubt; see the notes after the results.", "values": {"filled_shells": {"La 5d": {"electrons_per_atom": 2.0, "centre_eV": -2.9, "lower_mark_eV": null, "upper_mark_eV": -0.5}, "La 4f": {"electrons_per_atom": 0.2, "centre_eV": -1.79, "lower_mark_eV": -4.5, "upper_mark_eV": -0.3}, "Zn 3d": {"electrons_per_atom": 10.0, "centre_eV": -6.96, "lower_mark_eV": -7.2, "upper_mark_eV": -6.6}, "Ge 4s": {"electrons_per_atom": 1.5, "centre_eV": -8.09, "lower_mark_eV": -9.4, "upper_mark_eV": -4.2}, "Ge 4p": {"electrons_per_atom": 3.6, "centre_eV": -1.87, "lower_mark_eV": -4.9, "upper_mark_eV": -0.5}, "Br 4p": {"electrons_per_atom": 5.3, "centre_eV": -4.23, "lower_mark_eV": -4.9, "upper_mark_eV": -3.6}}, "shares_within_0.3_eV_of_the_valence_band_top_percent": {"Ge 4p": 52, "La 5d": 32, "La 4f": 7, "Br 4p": 3, "Zn 3d": 3, "the rest": 4}, "shares_within_0.3_eV_of_the_conduction_band_bottom_percent": {"La 5d": 81, "Ge 4p": 4, "Br 4p": 3, "La 4f": 2, "Zn 3d": 1, "the rest": 9}, "shares_of_the_highest_filled_state_percent": {"Ge 4p": 48, "La 5d": 33, "La 4f": 9, "Br 4p": 5, "Zn 3d": 3, "the rest": 2}, "shares_of_the_lowest_empty_state_percent": {"La 5d": 84, "Ge 4p": 4, "Br 4p": 2, "Zn 3d": 1, "the rest": 9}}, "structure": {"cell": {"a": 4.293, "c": 40.071}, "sites": [["La", "6c", 0, 0, 0.0828], ["Zn", "6c", 0, 0, 0.3091], ["Ge", "6c", 0, 0, 0.3741], ["Br", "6c", 0, 0, 0.2044]], "relaxed_in": "r²SCAN+rVV10", "starting_structure": "a calculated one from the Alexandria database"}, "ground_state": {"method": "r²SCAN+rVV10", "program": "our DFT code", "energy_above_hull_meV_per_atom": 53, "magnetic_order": "none"}, "notes_on_the_results": {"notes": ["Part of La 5d lies far down, among the s bands, which pull its lower mark down to −7.9 eV, so that isn't given as a value.", "The remaining notes are on the crystal's structure and ground state.", "At its size, the gap in r²SCAN+rVV10 is typically 20 to 40% too narrow, by our tests, and can be under half the real one."]}, "run_times": {"this_property": ["Our DFT code, r²SCAN+rVV10 single point with density of states (8 atoms, 8×8×8 k-mesh, 15×15×15 k-mesh for the density of states): 36 s on 16 vCPUs (Intel Xeon)."]}}